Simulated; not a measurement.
{"formula": "WFe2Ni6", "space_group": "C2/m", "property": "plasma frequency and Fermi velocity", "method": {"name": "r²SCAN", "program": "The DFT code and BoltzTraP2 26.3.1", "known_error": "In our tests on 28 metals, its plasma frequencies missed the measured ones by 13% in the median and were mostly too high, most of all in the magnets Fe and FeSn, at 1.7 and 2.6 times the measured."}, "notes": ["BoltzTraP2 interpolated the bands from 1513 irreducible k-points. The sums over the Fermi surface are at 300 K, without spin–orbit coupling. The plasma frequency is Drude's, unscreened. All electrons are taken to have one mean free path λ, which isn't calculated. Correlations that make electrons heavier are left out.", "These are the figures of the magnetic order that is given, and can change much with that order.", "The remaining notes are on the crystal's structure and ground state.", "r²SCAN puts the magnetic metals Cr, Fe and Co too low in energy beside many of their compounds, so one that has been made can seem unstable, most of all where that element is among its competing phases.", "r²SCAN can give a metal moments that are too large, or that the real one lacks, and can choose the wrong order."], "structure": {"cell": {"a": 10.692, "b": 3.531, "c": 5.675, "beta": 108.14}, "sites": [["W", "2a", 0, 0, 0], ["Fe", "4i", 0.44, 0, 0.6568], ["Ni", "4i", 0.112, 0, 0.6667], ["Ni", "4i", 0.2239, 0, 0.3334], ["Ni", "4i", 0.3312, 0, 0.9941]], "relaxed_in": "r²SCAN", "starting_structure": "a calculated one from the Alexandria database"}, "values": {"plasma_frequency_eV": 3.04, "rms_fermi_velocity_1e5_m_per_s": 2.11, "resistivity_times_mean_free_path_1e-16_ohm_m2": 13.0, "lowest_plasma_frequency_eV": 2.81, "highest_plasma_frequency_eV": 3.21, "resistivity_times_mean_free_path_along_best_axis_1e-16_ohm_m2": 11.6, "resistivity_times_mean_free_path_along_worst_axis_1e-16_ohm_m2": 16.0, "spin_polarisation_of_current_percent": 19}, "ground_state": {"method": "r²SCAN", "program": "dft", "energy_above_hull_meV_per_atom": 155, "magnetic_order": "ferromagnetic"}, "notes_on_the_results": {"notes": ["The plasma frequency is 3.21 eV along b, 3.07 at 4° from c and 2.81 at 4° from the normal to the bc plane, with a root mean square of 3.04.", "The resistivity times λ is 11.6 × 10⁻¹⁶ Ω m² at 5° from c, 12.1 along b and 16.0 at 5° from the normal to the bc plane, with a harmonic mean of 13.0.", "The mean plasma frequency is 2.35 eV for the majority spin and 1.93 eV for the minority spin, which add in squares. In these sums the two spins have 0.25 and 0.64 states per eV and atom, with root-mean-square velocities of 3.07 and 1.58 × 10⁵ m/s. With one relaxation time, the current's spin polarisation is 19%, in favour of the majority spin."]}, "run_times": {"this_property": ["r²SCAN single point with band energies, 9 runs (9 atoms, 972 k-points, spin-polarised): from 18 s (bands at 279 k-points) to 71 s (bands at 320 k-points) on 16 vCPUs, summing to 5.5 min.", "BoltzTraP2, band interpolation and Boltzmann transport, 3 runs (9 atoms): from 9 s (14 bands, 221 irreducible k-points) to 20 s (15 bands, 1,513 irreducible k-points) on 4 vCPUs (AMD EPYC), summing to 40 s.", "Together these used 91 vCPU-minutes."]}}